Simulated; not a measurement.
{"formula": "WO2Cl2", "space_group": "Pmc2_1", "property": "point defect", "of": {"defect": "interstitial Cl"}, "method": {"name": "HSE06 supercell at one k-point, with the atoms held where r²SCAN+rVV10 left them after a search in PBEsol, and corrected for its size", "program": "VASP 6.6.1, with our DFT code for the band gap and the permittivities, and pydefect 0.10.1 for the correction"}, "notes": ["Charges from +3 to −1 were calculated, in a supercell of 50 atoms whose images lie 10.9 Å apart. There, at one mean-value k-point, away from Γ, VASP relaxed 24 defect structures with PBEsol, and then, with r²SCAN+rVV10, the best at each charge that the defect held. A relaxation stops, often at its first step in the second functional, once it is predicted to gain under 4 meV more in the first or 8 meV in the second, and that gain is counted. One that runs out of steps may have up to 50 meV left. The size correction (after Kumagai and Oba) uses a static permittivity of 3.9 to 8.9 by axis.", "The search stops at a charge of +3, though the defect has more electrons to lose. So a level may be missing where the Fermi level is low.", "Each charge's spin was chosen at a k-point that splits degenerate levels, and in PBEsol unless another came close there, so a higher one may be the true one. Only its likeliest places were calculated, so a lower one may have been missed. Only the nearest neighbours are listed, so longer bonds may be left out.", "The remaining notes are on the crystal's structure and ground state.", "The gap in r²SCAN+rVV10 is typically 20 to 30% too narrow, by our tests."], "caution": "Some of these results are doubtful; see the notes after them.", "values": {"host_band_gap_eV": 3.2, "stable_charges": null, "transition_levels": [{"charges": "+3/+1", "above_valence_band_eV": null, "below_conduction_band_eV": null}, {"charges": "+1/0", "above_valence_band_eV": 2.24, "below_conduction_band_eV": 0.96}, {"charges": "0/-1", "above_valence_band_eV": 3.1, "below_conduction_band_eV": 0.09}]}, "structure": {"cell": {"a": 7.978, "b": 3.865, "c": 7.623}, "sites": [["W", "2a", 0, 0.0554, 0], ["O", "2a", 0, 0.0071, 0.2308], ["O", "2a", 0, 0.4925, 0.483], ["Cl", "4c", 0.2838, 0.0165, 0.4664]], "relaxed_in": "r²SCAN+rVV10", "starting_structure": "a calculated one from the Materials Project"}, "ground_state": {"method": "r²SCAN+rVV10", "program": "our DFT code", "energy_above_hull_meV_per_atom": 17, "magnetic_order": "none"}, "notes_on_the_results": {"notes": ["VASP then ran HSE06 on five of the defect's structures and on the perfect cell, with the atoms held. Those are the states that were stable in r²SCAN or might become so, and the hybrid hasn't tested any other charge. The valence-band top is the perfect cell's highest level, moved by r²SCAN's step from its k-point to the true top, and the gap of 3.2 eV is HSE06's by our DFT code. These values leave out spin–orbit coupling, which narrows the ground state's gap by 0.07 eV.", "The study in r²SCAN has these doubts. At a charge of +3, but for the move of the valence-band top to HSE06's, holes are bound hardly more deeply than in the perfect crystal, if at all, and may lie on the host. So that charge isn't counted. Whether a charge more positive than +1 is stable isn't known, since that turns on an energy that this method can't give. The hybrid ran only on its structures, so a level beside a charge of +3 isn't settled here either.", "As the Fermi level rises through the gap, the defect's charge seems to go from +3 to +1, then 0, then −1. (+3/+1) isn't settled, and came out 0.50 eV above the valence-band top and 2.69 eV below the conduction-band bottom. It takes more than one electron at once (negative U), and there the charge +2 lies 0.48 eV higher. (+1/0) lies 2.24 eV above the valence-band top and 0.96 eV below the conduction-band bottom. (0/−1) lies 3.10 eV above the valence-band top and 0.09 eV below the conduction-band bottom.", "Counting from the valence-band top, the study from r²SCAN+rVV10's energies, in the same gap, has (+3/+1) at 0.42 eV; (+1/0) at 2.04 eV; (0/−1) at 2.89 eV. Not all of that study's levels are settled.", "At a charge of −1, it has 8 Cl at 3.16 to 3.36 Å. At a charge of 0, with one unpaired electron and 73% of the atoms' spin on one Cl, it has 1 Cl at 2.62 Å. At a charge of +1, it has 1 Cl at 2.03 Å. At a charge of +3, it has 1 Cl at 2.00 Å, and 2 Cl atoms have moved 0.8 Å away from it.", "At a charge of +3, HSE06 leaves a force of 1.2 eV/Å, net of any in the perfect cell, on an atom, so that state might gain up to some tenths of an eV by relaxing.", "The level (0/−1) lies so near the conduction-band bottom that the charge −1 may not be stable. In such a compound of W, HSE06's gap may be too wide as well as too narrow, and the levels' depths err with it.", "The remaining notes are on the crystal's structure and ground state.", "The crystal lies 17 meV per atom above another structure of this formula, one from our own calculations in space group Cc."], "on_the_method": {"known_error": "This sort of defect wasn't checked systematically, but donors' levels deeper than 0.1 eV were 0.3 eV from measured ones on average, and anion vacancies' 0.5 eV."}}, "run_times": {"this_property": ["Our DFT code, r²SCAN single point, 2 runs (10 atoms): 11 s (40 k-points) and 18 s (160 k-points) on 4 vCPUs (AMD EPYC).", "Our DFT code, r²SCAN single point with band energies, 2 runs (10 atoms, 40 k-points): 12 s (bands at 20 k-points) and 24 s (bands at 69 k-points) on 4 vCPUs (AMD EPYC).", "Our DFT code, HSE06 single point with band energies (10 atoms, 54 k-points, bands at 4 k-points): 63 s on 16 vCPUs (AMD EPYC).", "Our DFT code, r²SCAN single point with band energies (10 atoms, 108 k-points, bands at 4 k-points): 10 s on 4 vCPUs (AMD EPYC).", "Our DFT code, r²SCAN DFPT Γ-point phonons, permittivity and Born charges with their ground state (10 atoms, 72 k-points, further k-points of its own for the field's response): 33 s on 16 vCPUs (AMD EPYC).", "pydefect, finite-size charge corrections, 30 runs: 2 to 3 s each on 4 vCPUs, summing to 77 s.", "Its runs, timed or not, include those on the perfect crystal, and the semilocal search for the defect's structures."]}}